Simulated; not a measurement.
{"material": "amorphous Al₀.₅Zr₀.₅O₁.₂₇N₀.₃₂ on monolayer MoSe₂", "family": "amorphous insulators on monolayer channels", "design": {"channel": "MoSe2", "host": "Zr", "guest": "Al", "share": 0.5, "nitrogen": 0.2}, "what": "one periodic stack of amorphous Al₀.₅Zr₀.₅O₁.₂₇N₀.₃₂ and monolayer MoSe₂, with two interfaces", "formula": "Al26Mo12Zr26H8N18O68Se24", "method": "A stack is periodic, with one perfect trigonal prismatic sheet of 12 formula units between the two faces of a film of the insulator. The film was melted and quenched alone by the learned potential PET-MAD, with every mass set to 25 u, and four hydrogens on each face, which extra anions balance (two H₂O in an oxide). Restraints kept it within 21 Å, the anions apart, and each hydrogen on an anion near its face. That potential, with D3's dispersion, laid the sheet on the film and set the stack's height. Then r²SCAN+rVV10 relaxed its atoms for up to about eight steps at Γ, and r²SCAN at one other k-point lined up the sheet and the film's middle by the potentials at their atoms. The insulator's edges are medians over 6 cells of the glass alone, which PET-MAD quenched and r²SCAN relaxed. They are from PBE0 with 1/ε∞ of exact exchange, in one snapshot of PET-MAD's zero-point and 300 K vibrations. The sheet is cut from the 2H crystal, as r²SCAN+rVV10 relaxes that. Its edges are the free sheet's in HSE06, each moved as spin–orbit coupling moves r²SCAN's. The code is our DFT code, but for the crystal, the spin–orbit shifts and the glass's ε∞, which are VASP's.", "check_against_measurements": {"summary": "This method failed its check, against 20 barriers for holes by photoemission on MoS₂ and WS₂ of one or more layers. A change of insulator was 1.31 eV off (root mean square), where 0.5 was allowed and predicting no change gives 1.28. The values were 1.0 eV off, and the worst, one each of TiO₂ and ZnO, 2.5 eV. Three changes of channel on silica were 0.95 eV off, against 0.57. Six conduction edges by internal photoemission were from 0.4 eV too low to 1.4 eV too high. These figures are from before hydrogen was tethered to the anions in the melt. The channel's gap, which the barrier for electrons subtracts, is unchecked, as are the density, the permittivity and the bonds.", "properties": {}}, "caveats": ["The barriers rest on the dipoles of the film's faces, which the potential and the assumed amount of hydrogen set, and the standard errors leave that out. The potential feels no long-range field, and nothing keeps a film unpolarised. So a stack's barriers are for the film's middle, between faces whose own can differ by 2 eV. An insulator that is grown on a sheet may meet it quite differently, and its screening of the sheet's gap isn't included.", "A stack has a gap if r²SCAN gives it over 0.3 eV at its one k-point. The others are averaged in, and the mean is unsound if they are the majority.", "By our own rule, a cell is partly crystallised if its cations' strongest Bragg peak is over half a perfect crystal's. Glassy ones have 0.15 to 0.4 of it, and some lie between.", "The hybrid's gaps of these glasses can miss those of real films by about 2 eV either way. Silica's is 9.9 eV against a measured 8.9 (Afanas'ev and Stesmans, 2000).", "The quick quench leaves defects in some films, such as molecules of water, or silicon with under four anions."], "this_stack": {"electron_barrier_ev": 1.184, "hole_barrier_ev": 1.938, "r2scan_gap_at_one_k_point_ev": 1.651}, "mean_of_all_stacks": {"electron_barrier_ev": 1.454, "hole_barrier_ev": 1.669, "percent_with_a_gap": 100.0}, "partly_crystallised": false, "strongest_bragg_peak_of_the_cations": 0.181, "closest_pair_across_without_hydrogen": {"atoms": "Se–O", "angstrom": 2.94}, "hydrogens_on_no_anion": 0, "oxygens_with_two_or_more_hydrogens": 0, "quench_ps": 14.1, "structure_from_learned_potential": {"lattice_angstrom": [[11.46, 0.0, 0.0], [-5.73, 9.924, 0.0], [0.0, 0.0, 25.774]], "sites_fractional": [["Mo", 0.1714, 0.6758, 0.0693], ["Se", 0.839, 0.3431, 0.0055], ["Se", 0.8389, 0.3437, 0.1339], ["Mo", 0.338, 0.0096, 0.0693], ["Se", 0.0049, 0.6761, 0.0052], ["Se", 0.0052, 0.6757, 0.1334], ["Mo", 0.1711, 0.1751, 0.0694], ["Se", 0.8381, 0.8422, 0.0064], ["Se", 0.8385, 0.8433, 0.1337], ["Mo", 0.3386, 0.5099, 0.0696], ["Se", 0.0052, 0.1771, 0.0059], ["Se", 0.0055, 0.1765, 0.134], ["Mo", 0.5056, 0.8443, 0.0688], ["Se", 0.1717, 0.509, 0.0053], ["Se", 0.1726, 0.5104, 0.1339], ["Mo", 0.5057, 0.3427, 0.07], ["Se", 0.1709, 0.0092, 0.0049], ["Se", 0.1714, 0.009, 0.1339], ["Mo", 0.6717, 0.676, 0.0696], ["Se", 0.3395, 0.3431, 0.0061], ["Se", 0.3372, 0.3414, 0.1332], ["Mo", 0.8384, 0.0104, 0.0699], ["Se", 0.5052, 0.6762, 0.0047], ["Se", 0.5058, 0.6785, 0.1325], ["Mo", 0.6725, 0.1767, 0.0697], ["Se", 0.3377, 0.843, 0.0049], ["Se", 0.3381, 0.8433, 0.1329], ["Mo", 0.8384, 0.5095, 0.0696], ["Se", 0.5056, 0.1766, 0.0055], ["Se", 0.5046, 0.1754, 0.1339], ["Mo", 0.0053, 0.8425, 0.0697], ["Se", 0.6716, 0.5093, 0.0054], ["Se", 0.6717, 0.5101, 0.1341], ["Mo", 0.0052, 0.3434, 0.0699], ["Se", 0.6732, 0.011, 0.0051], ["Se", 0.6711, 0.0094, 0.1338], ["O", 0.2798, 0.5605, 0.4386], ["Al", 0.1248, 0.418, 0.4546], ["Zr", 0.0607, 0.4307, 0.3387], ["N", 0.6316, 0.1442, 0.709], ["O", 0.8452, 0.3286, 0.5239], ["Al", 0.7365, 0.9077, 0.3415], ["Al", 0.2463, 0.3353, 0.5574], ["O", 0.945, 0.2625, 0.7299], ["Al", 0.285, 0.7758, 0.275], ["O", 0.2174, 0.2456, 0.8986], ["O", 0.6284, 0.5599, 0.6659], ["O", 0.1933, 0.9414, 0.7375], ["O", 0.7717, 0.1177, 0.438], ["N", 0.9152, 0.0208, 0.3682], ["O", 0.1457, 0.7777, 0.2518], ["O", 0.388, 0.7282, 0.2441], ["Zr", 0.2289, 0.7223, 0.4098], ["O", 0.7904, 0.0538, 0.5317], ["Zr", 0.4745, 0.6264, 0.4171], ["Zr", 0.0113, 0.7025, 0.308], ["Zr", 0.5429, 0.9279, 0.7714], ["Zr", 0.3807, 0.3833, 0.769], ["N", 0.3954, 0.8533, 0.7039], ["Al", 0.5645, 0.1286, 0.6379], ["N", 0.9128, 0.8222, 0.6878], ["O", 0.4063, 0.4808, 0.5712], ["Al", 0.3907, 0.8762, 0.5247], ["O", 0.1758, 0.6426, 0.3256], ["N", 0.6174, 0.748, 0.5131], ["O", 0.1247, 0.3527, 0.5163], ["O", 0.2338, 0.7562, 0.4875], ["O", 0.6453, 0.0085, 0.3386], ["O", 0.3762, 0.055, 0.6412], ["N", 0.1907, 0.3699, 0.3159], ["N", 0.3178, 0.2196, 0.2987], ["O", 0.392, 0.9413, 0.3024], ["Zr", 0.7173, 0.9132, 0.466], ["Al", 0.5513, 0.3837, 0.6804], ["Al", 0.8996, 0.1602, 0.3941], ["Al", 0.0006, 0.6157, 0.6843], ["N", 0.9076, 0.9848, 0.8904], ["O", 0.1446, 0.993, 0.3484], ["N", 0.3005, 0.9749, 0.5343], ["O", 0.6819, 0.7957, 0.2903], ["O", 0.8251, 0.8227, 0.58], ["Zr", 0.3601, 0.0959, 0.3394], ["O", 0.0705, 0.2826, 0.4093], ["Al", 0.7394, 0.6826, 0.29], ["Zr", 0.6567, 0.1603, 0.4961], ["O", 0.5837, 0.7535, 0.6432], ["O", 0.4591, 0.4913, 0.8324], ["O", 0.635, 0.5019, 0.2894], ["Zr", 0.5648, 0.3747, 0.4165], ["Zr", 0.3257, 0.1258, 0.4776], ["Zr", 0.4345, 0.5429, 0.6563], ["O", 0.4104, 0.7513, 0.3756], ["O", 0.9956, 0.1746, 0.8152], ["Al", 0.2788, 0.9105, 0.6843], ["O", 0.2248, 0.2022, 0.7878], ["Zr", 0.9828, 0.8762, 0.3994], ["O", 0.1176, 0.2591, 0.6047], ["O", 0.9702, 0.9405, 0.7935], ["Zr", 0.9676, 0.7844, 0.6172], ["O", 0.4948, 0.4883, 0.4655], ["Zr", 0.7745, 0.4112, 0.5863], ["O", 0.5396, 0.9506, 0.4846], ["O", 0.0918, 0.5574, 0.7197], ["Al", 0.0375, 0.9496, 0.7324], ["N", 0.3414, 0.7824, 0.8012], ["O", 0.8734, 0.2505, 0.3435], ["O", 0.7217, 0.2712, 0.2651], ["Al", 0.55, 0.5621, 0.5282], ["O", 0.7523, 0.36, 0.7989], ["O", 0.7073, 0.0794, 0.8085], ["Zr", 0.2832, 0.9247, 0.8057], ["O", 0.8568, 0.8401, 0.4639], ["O", 0.215, 0.4111, 0.7513], ["Al", 0.1413, 0.844, 0.5022], ["O", 0.4416, 0.8166, 0.5763], ["Al", 0.8181, 0.7342, 0.5208], ["Zr", 0.2922, 0.6366, 0.7419], ["O", 0.1939, 0.97, 0.86], ["Zr", 0.6866, 0.8909, 0.5848], ["O", 0.6006, 0.1577, 0.5675], ["Al", 0.7237, 0.4931, 0.7699], ["O", 0.4099, 0.5129, 0.2291], ["O", 0.0349, 0.4891, 0.4179], ["Zr", 0.1124, 0.0902, 0.8523], ["O", 0.8752, 0.7053, 0.2492], ["O", 0.1176, 0.0071, 0.613], ["O", 0.0611, 0.4868, 0.8288], ["O", 0.9853, 0.7559, 0.532], ["O", 0.3818, 0.3538, 0.6781], ["O", 0.3598, 0.9436, 0.3995], ["O", 0.2924, 0.2076, 0.5444], ["N", 0.531, 0.2293, 0.4681], ["O", 0.6209, 0.8143, 0.8244], ["N", 0.7283, 0.9312, 0.7307], ["O", 0.6485, 0.8097, 0.3984], ["O", 0.6207, 0.9961, 0.6325], ["O", 0.8593, 0.7423, 0.3424], ["O", 0.6104, 0.3138, 0.635], ["O", 0.8793, 0.0641, 0.6239], ["O", 0.3213, 0.208, 0.404], ["Al", 0.0862, 0.2372, 0.756], ["O", 0.8542, 0.293, 0.6233], ["Zr", 0.3956, 0.4224, 0.2941], ["O", 0.4708, 0.0706, 0.7961], ["O", 0.709, 0.6414, 0.7783], ["Al", 0.6997, 0.1836, 0.3283], ["O", 0.878, 0.5488, 0.7362], ["Al", 0.6018, 0.2219, 0.7668], ["Al", 0.4486, 0.8053, 0.6445], ["Zr", 0.9302, 0.2342, 0.5689], ["N", 0.0488, 0.7269, 0.395], ["O", 0.0649, 0.1109, 0.7062], ["N", 0.5882, 0.2542, 0.35], ["Al", 0.2822, 0.0689, 0.5882], ["Zr", 0.7154, 0.7467, 0.7078], ["Al", 0.7094, 0.4039, 0.3052], ["Al", 0.9142, 0.5449, 0.3985], ["Al", 0.4725, 0.9184, 0.3584], ["Al", 0.5627, 0.6487, 0.8044], ["O", 0.7031, 0.5584, 0.5388], ["Zr", 0.9415, 0.4138, 0.7693], ["O", 0.7583, 0.4911, 0.4256], ["N", 0.4723, 0.6157, 0.7386], ["Zr", 0.782, 0.108, 0.6907], ["Al", 0.0485, 0.1035, 0.6387], ["O", 0.3188, 0.6251, 0.6569], ["N", 0.9, 0.5741, 0.6242], ["N", 0.8921, 0.4972, 0.326], ["O", 0.1367, 0.9611, 0.457], ["Zr", 0.1565, 0.1864, 0.351], ["N", 0.5556, 0.3545, 0.7494], ["O", 0.4792, 0.5028, 0.3665], ["O", 0.1293, 0.779, 0.6564], ["Zr", 0.8141, 0.9876, 0.8134], ["H", 0.6657, 0.2289, 0.2351], ["H", 0.4842, 0.7783, 0.2498], ["H", 0.8843, 0.6939, 0.2126], ["H", 0.391, 0.5879, 0.2291], ["H", 0.096, 0.4422, 0.8499], ["H", 0.2946, 0.3329, 0.8921], ["H", 0.8929, 0.038, 0.9187], ["H", 0.8769, 0.8916, 0.905]]}, "structure_after_r2scan": {"lattice_angstrom": [[11.46, 0.0, 0.0], [-5.73, 9.924, 0.0], [0.0, 0.0, 25.774]], "sites_fractional": [["Mo", 0.1948, 0.6899, 0.071], ["Se", 0.8619, 0.3572, 0.0062], ["Se", 0.8619, 0.3577, 0.1351], ["Mo", 0.3605, 0.023, 0.0705], ["Se", 0.0285, 0.6902, 0.0062], ["Se", 0.0276, 0.6895, 0.135], ["Mo", 0.1942, 0.1889, 0.07], ["Se", 0.861, 0.8559, 0.0075], ["Se", 0.8615, 0.8576, 0.1351], ["Mo", 0.3618, 0.5233, 0.071], ["Se", 0.0277, 0.1909, 0.0063], ["Se", 0.0289, 0.1907, 0.1352], ["Mo", 0.5283, 0.8578, 0.0704], ["Se", 0.1954, 0.5237, 0.0065], ["Se", 0.1956, 0.5236, 0.1357], ["Mo", 0.5279, 0.3562, 0.0705], ["Se", 0.194, 0.0226, 0.0056], ["Se", 0.1948, 0.0236, 0.1354], ["Mo", 0.694, 0.6896, 0.071], ["Se", 0.3619, 0.357, 0.0062], ["Se", 0.3602, 0.3541, 0.1344], ["Mo", 0.8612, 0.0244, 0.0709], ["Se", 0.528, 0.6901, 0.0061], ["Se", 0.5287, 0.692, 0.1346], ["Mo", 0.6951, 0.1904, 0.0707], ["Se", 0.3606, 0.8565, 0.006], ["Se", 0.3616, 0.8573, 0.1352], ["Mo", 0.861, 0.5236, 0.0705], ["Se", 0.5279, 0.1897, 0.0061], ["Se", 0.5278, 0.1895, 0.1352], ["Mo", 0.0289, 0.8569, 0.0709], ["Se", 0.6942, 0.5235, 0.0061], ["Se", 0.6936, 0.5225, 0.1353], ["Mo", 0.0286, 0.3575, 0.0709], ["Se", 0.6952, 0.0243, 0.0059], ["Se", 0.6944, 0.0238, 0.1354], ["O", 0.2597, 0.5405, 0.4372], ["Al", 0.1059, 0.4002, 0.4543], ["Zr", 0.0491, 0.4207, 0.336], ["N", 0.6263, 0.1395, 0.7073], ["O", 0.8431, 0.3226, 0.5228], ["Al", 0.7197, 0.9021, 0.3425], ["Al", 0.2412, 0.3227, 0.555], ["O", 0.9398, 0.2562, 0.7293], ["Al", 0.2882, 0.7744, 0.2836], ["O", 0.2197, 0.2379, 0.898], ["O", 0.6205, 0.5528, 0.664], ["O", 0.1883, 0.9359, 0.7358], ["O", 0.7685, 0.1166, 0.4384], ["N", 0.8958, 0.0074, 0.3707], ["O", 0.1526, 0.7757, 0.2552], ["O", 0.4033, 0.7398, 0.2553], ["Zr", 0.1989, 0.6863, 0.4127], ["O", 0.7844, 0.047, 0.5309], ["Zr", 0.4634, 0.6263, 0.4216], ["Zr", 0.0053, 0.6977, 0.306], ["Zr", 0.5358, 0.9206, 0.7697], ["Zr", 0.375, 0.377, 0.7681], ["N", 0.3896, 0.8467, 0.7023], ["Al", 0.5581, 0.1218, 0.6372], ["N", 0.9071, 0.8176, 0.6865], ["O", 0.3984, 0.4724, 0.5699], ["Al", 0.3875, 0.8708, 0.5228], ["O", 0.1729, 0.6319, 0.3285], ["N", 0.6117, 0.7428, 0.5108], ["O", 0.1138, 0.3359, 0.5146], ["O", 0.2262, 0.7504, 0.4866], ["O", 0.6294, 0.0061, 0.3434], ["O", 0.3696, 0.0472, 0.6389], ["N", 0.1827, 0.3701, 0.3128], ["N", 0.3195, 0.2331, 0.3009], ["O", 0.3753, 0.9342, 0.3168], ["Zr", 0.72, 0.911, 0.4645], ["Al", 0.5451, 0.3772, 0.6793], ["Al", 0.8878, 0.1534, 0.3916], ["Al", 0.9942, 0.6074, 0.6828], ["N", 0.9001, 0.9795, 0.8895], ["O", 0.142, 0.0037, 0.3495], ["N", 0.2967, 0.9675, 0.533], ["O", 0.6736, 0.7943, 0.2901], ["O", 0.8175, 0.8153, 0.5787], ["Zr", 0.3617, 0.1042, 0.3409], ["O", 0.0593, 0.2773, 0.405], ["Al", 0.7363, 0.6848, 0.2888], ["Zr", 0.6557, 0.1582, 0.4958], ["O", 0.5776, 0.7467, 0.6415], ["O", 0.4553, 0.4859, 0.8309], ["O", 0.6285, 0.5048, 0.2895], ["Zr", 0.5579, 0.377, 0.4176], ["Zr", 0.332, 0.1109, 0.4717], ["Zr", 0.4277, 0.5359, 0.6553], ["O", 0.3954, 0.7669, 0.392], ["O", 0.9899, 0.1679, 0.8146], ["Al", 0.2727, 0.9038, 0.6825], ["O", 0.2183, 0.1963, 0.7871], ["Zr", 0.9789, 0.8762, 0.3981], ["O", 0.1147, 0.2513, 0.6036], ["O", 0.9653, 0.9354, 0.7925], ["Zr", 0.9623, 0.7785, 0.6164], ["O", 0.4859, 0.4866, 0.4651], ["Zr", 0.7689, 0.404, 0.5858], ["O", 0.5341, 0.9489, 0.4813], ["O", 0.0847, 0.5474, 0.7176], ["Al", 0.0323, 0.9437, 0.7316], ["N", 0.3334, 0.7752, 0.7995], ["O", 0.8614, 0.2417, 0.3405], ["O", 0.7067, 0.2655, 0.2639], ["Al", 0.5438, 0.556, 0.5281], ["O", 0.7472, 0.3544, 0.7979], ["O", 0.7047, 0.0761, 0.8042], ["Zr", 0.2761, 0.9184, 0.8043], ["O", 0.8527, 0.8342, 0.4628], ["O", 0.2085, 0.4051, 0.7509], ["Al", 0.1351, 0.8399, 0.502], ["O", 0.4401, 0.812, 0.5741], ["Al", 0.8119, 0.7273, 0.5196], ["Zr", 0.2855, 0.6317, 0.7393], ["O", 0.1851, 0.962, 0.8586], ["Zr", 0.6794, 0.8836, 0.5834], ["O", 0.5985, 0.1513, 0.567], ["Al", 0.719, 0.488, 0.769], ["O", 0.4068, 0.5223, 0.2268], ["O", 0.0192, 0.4797, 0.4179], ["Zr", 0.1068, 0.085, 0.8521], ["O", 0.8701, 0.7014, 0.2474], ["O", 0.1126, 0.0002, 0.6114], ["O", 0.0515, 0.4905, 0.8279], ["O", 0.979, 0.7501, 0.5312], ["O", 0.3753, 0.3479, 0.6783], ["O", 0.3796, 0.0047, 0.4104], ["O", 0.2887, 0.1983, 0.5411], ["N", 0.5384, 0.2406, 0.4695], ["O", 0.6134, 0.8096, 0.8218], ["N", 0.721, 0.9235, 0.7288], ["O", 0.6328, 0.8037, 0.3986], ["O", 0.6151, 0.9887, 0.6319], ["O", 0.8596, 0.7446, 0.3395], ["O", 0.6035, 0.3071, 0.6336], ["O", 0.8755, 0.0593, 0.6231], ["O", 0.3197, 0.218, 0.4056], ["Al", 0.081, 0.2316, 0.7554], ["O", 0.8491, 0.2873, 0.6223], ["Zr", 0.3911, 0.4344, 0.2929], ["O", 0.4652, 0.0629, 0.7941], ["O", 0.7038, 0.6365, 0.7769], ["Al", 0.6881, 0.1797, 0.327], ["O", 0.8728, 0.542, 0.735], ["Al", 0.598, 0.2163, 0.7656], ["Al", 0.4443, 0.8007, 0.6427], ["Zr", 0.9267, 0.2266, 0.5691], ["N", 0.0403, 0.7201, 0.3929], ["O", 0.0598, 0.1048, 0.7056], ["N", 0.5829, 0.2567, 0.3495], ["Al", 0.2777, 0.0649, 0.5853], ["Zr", 0.7097, 0.7405, 0.7062], ["Al", 0.6994, 0.4025, 0.3036], ["Al", 0.9014, 0.54, 0.3956], ["Al", 0.4663, 0.9351, 0.3756], ["Al", 0.5564, 0.6433, 0.8026], ["O", 0.6965, 0.5528, 0.5373], ["Zr", 0.937, 0.4085, 0.7689], ["O", 0.7505, 0.5009, 0.4226], ["N", 0.4657, 0.6098, 0.7372], ["Zr", 0.7767, 0.1026, 0.6901], ["Al", 0.0442, 0.0964, 0.6381], ["O", 0.3141, 0.6207, 0.6549], ["N", 0.8936, 0.5682, 0.6231], ["N", 0.8837, 0.4927, 0.3236], ["O", 0.1296, 0.9525, 0.4556], ["Zr", 0.1603, 0.1941, 0.3511], ["N", 0.5509, 0.349, 0.7483], ["O", 0.4658, 0.5155, 0.3653], ["O", 0.1227, 0.7708, 0.6553], ["Zr", 0.8089, 0.9822, 0.8119], ["H", 0.6525, 0.2253, 0.2333], ["H", 0.4982, 0.7819, 0.2643], ["H", 0.8769, 0.6898, 0.2107], ["H", 0.4003, 0.6051, 0.2296], ["H", 0.1105, 0.4883, 0.8539], ["H", 0.2966, 0.3269, 0.8938], ["H", 0.8859, 0.0334, 0.9177], ["H", 0.8699, 0.8867, 0.9046]]}, "definitions": "The barrier for holes is the channel's valence edge less the insulator's, and that for electrons is the insulator's conduction edge less the channel's. By our own rule, the glass's valence edge passes over one filled level for every 20 anions, which in oxides usually puts it 0.2 to 0.7 eV under the highest, and with nitrogen can put it further. Its conduction edge passes over up to as many empty levels that are spread over fewer than ten atoms.", "run_times": ["r²SCAN and HSE06 on the channel in our DFT code, 2 runs (3 to 12 atoms): 10 to 58 s each on 16 vCPUs (AMD EPYC).", "melt, quench and vibrations of the glass with PET-MAD, 6 runs (114 atoms): 2,313 to 2,635 s each on 4 vCPUs (AMD EPYC).", "r²SCAN relaxation of the glass in our DFT code, 6 runs (114 atoms): 119 to 658 s each on 16 vCPUs (AMD EPYC).", "levels of the glass in our DFT code, once with HSE06 and twice with dielectric-dependent PBE0, 6 runs (114 atoms): 182 to 425 s each on 16 vCPUs (AMD EPYC, Intel Xeon).", "melt and quench of the film with PET-MAD, 16 runs (146 atoms): 2,467 to 2,744 s each on 4 vCPUs (AMD EPYC).", "relaxation of the sheet on the film with PET-MAD and D3, 16 runs (182 atoms): 464 to 958 s each on 4 vCPUs (AMD EPYC).", "r²SCAN+rVV10 relaxation of the stack in our DFT code, 16 runs (182 atoms): 94 to 191 s each on 16 vCPUs (AMD EPYC, Intel Xeon)."]}